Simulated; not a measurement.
{"material": "PtS₂ on PtSe₂", "family": "stacked monolayers of transition-metal dichalcogenides", "design": {"first": "PtSe2", "second": "PtS2"}, "what": "The band offsets of one monolayer on another. The barrier for an electron is the second sheet's conduction edge less the first's, and for a hole the first's valence edge less the second's. Where a sheet's two faces are of different elements, the one named last faces the other sheet. A polar sheet's free structure may be given either way up. No sheet's stability was tested. Structures are Cartesian, in Å.", "method": "Each free sheet is relaxed in r²SCAN+rVV10 within its structure type, after a rough relaxation in PBEsol. Its band edges against the vacuum are HSE06's, with r²SCAN's shift by spin–orbit coupling. A slightly strained common cell, relaxed in r²SCAN+rVV10, adds the dipole that joining makes. It stands for a twisted or incommensurate stack, on which the spacing and binding depend. The sheets' mixing of states and screening of each other are left out, as are excitons, and an alloy is one ordered cell. All is in VASP, without spin polarisation.", "check_against_measurements": {"summary": "Five measured barriers for electrons, all between dichalcogenides of Mo, W or Pt, were missed by 0.07 eV on average, and the difference between two that share a sheet by 0.13 eV, against 0.29 for predicting no change. Three are differences of excitons' energies that neglect their binding, so are probably too small (Baranowski 2017, Catanzaro 2023, Zhao 2024), one is converted from a valence offset (Li 2021, with Goryca 2019's gaps), and the only one from tunnelling spectra was missed by 0.26 eV (Zhang 2025). No polar sheet, no sheet of Zr, Hf or Pd, and no gap or binding energy was checked.", "properties": {"barrier for electrons": {"bar": "missed, with only five measured junctions and four independent changes, where it asks for six of each (their error in a change was 0.13 eV, against 0.29 for predicting none)", "least_change_taken_as_resolved": "0.3 eV"}}, "failed": {"barrier for holes": "an error in a change of 1.12 eV, against a bar of 0.35 and 1.07 for predicting no change, mostly through three doubtful measurements among nine"}}, "caution": "Some of these results are doubtful; see the notes after them.", "first": {"name": "PtSe2", "formula": "PtSe2", "structure_type": "octahedra, like CdI₂", "edges_against_the_facing_vacuum_eV": {"r2SCAN": {"valence": -5.928, "conduction": -4.34}, "HSE06": {"valence": -6.099, "conduction": -4.167}, "HSE06_with_spin_orbit_shift": {"valence": -5.895, "conduction": -4.154}}, "edges_in_this_cell's_zone": ["Γ", "0.49 Å⁻¹ from Γ"], "gap_eV": 1.741, "least_direct_gap_eV": 2.075, "vacuum_rise_from_far_to_facing_side_eV": 0.0, "before_relaxing": {"symbols": ["Se", "Pt", "Se"], "cell": [[3.6608, 0.0, 0.0], [-1.8304, 3.170346, 0.0], [0.0, 0.0, 16.888908]], "positions": [[-0.0, 2.113564, 7.0], [0.0, 0.0, 8.444454], [1.8304, 1.056782, 9.888908]]}, "relaxed": {"symbols": ["Se", "Pt", "Se"], "cell": [[3.688999, 0.0, 0.0], [-1.844499, 3.194767, 0.0], [0.0, 0.0, 16.65252]], "positions": [[-0.0, 2.129845, 7.0], [-0.0, 0.0, 8.32626], [1.844499, 1.064922, 9.65252]]}}, "second": {"name": "PtS2", "formula": "PtS2", "structure_type": "octahedra, like CdI₂", "edges_against_the_facing_vacuum_eV": {"r2SCAN": {"valence": -6.638, "conduction": -4.574}, "HSE06": {"valence": -7.033, "conduction": -4.344}, "HSE06_with_spin_orbit_shift": {"valence": -6.944, "conduction": -4.323}}, "edges_in_this_cell's_zone": ["0.49 Å⁻¹ from Γ", "0.46 Å⁻¹ from Γ"], "gap_eV": 2.621, "least_direct_gap_eV": 2.742, "vacuum_rise_from_far_to_facing_side_eV": -0.0, "before_relaxing": {"symbols": ["S", "Pt", "S"], "cell": [[3.4463, 0.0, 0.0], [-1.72315, 2.984583, 0.0], [0.0, 0.0, 16.719636]], "positions": [[-0.0, 1.989722, 7.0], [0.0, 0.0, 8.359818], [1.72315, 0.994861, 9.719636]]}, "relaxed": {"symbols": ["S", "Pt", "S"], "cell": [[3.526141, 0.0, 0.0], [-1.76307, 3.053728, 0.0], [0.0, 0.0, 16.491463]], "positions": [[-0.0, 2.035818, 7.0], [-0.0, 0.0, 8.245732], [1.76307, 1.017909, 9.491463]]}}, "alignment": "type II, with electrons in PtS₂ and holes in PtSe₂, 1.63 eV apart", "barriers_from_first_into_second_eV": {"electron": -0.11, "hole": 0.989}, "stack": {"principal_strains": [[-0.0026, -0.0026], [0.0026, 0.0026]], "spacing_A": 3.365, "rigid_binding_meV_per_A2": 14.87, "rise_of_second_sheet_by_the_dipole_eV": 0.059, "before_relaxing": {"symbols": ["Se", "Pt", "Se", "Se", "Pt", "Se", "Se", "Pt", "Se", "Se", "Pt", "Se", "Se", "Pt", "Se", "Se", "Pt", "Se", "Se", "Pt", "Se", "Se", "Pt", "Se", "Se", "Pt", "Se", "Se", "Pt", "Se", "Se", "Pt", "Se", "Se", "Pt", "Se", "S", "Pt", "S", "S", "Pt", "S", "S", "Pt", "S", "S", "Pt", "S", "S", "Pt", "S", "S", "Pt", "S", "S", "Pt", "S", "S", "Pt", "S", "S", "Pt", "S", "S", "Pt", "S", "S", "Pt", "S", "S", "Pt", "S", "S", "Pt", "S"], "cell": [[12.746417, 0.0, 0.0], [-6.373208, 11.038721, 0.0], [0.0, 0.0, 22.482983]], "positions": [[-1.062201, 9.198935, 7.0], [-3.186604, 9.198934, 8.32626], [-2.124403, 7.359148, 9.65252], [-1.062201, 5.519361, 7.0], [-3.186604, 5.519361, 8.32626], [-2.124403, 3.679574, 9.65252], [2.124403, 7.359148, 7.0], [0.0, 7.359147, 8.32626], [1.062201, 5.519361, 9.65252], [5.311008, 9.198935, 7.0], [3.186604, 9.198934, 8.32626], [4.248806, 7.359148, 9.65252], [2.124403, 3.679574, 7.0], [0.0, 3.679574, 8.32626], [1.062201, 1.839787, 9.65252], [5.311008, 5.519361, 7.0], [3.186604, 5.519361, 8.32626], [4.248805, 3.679574, 9.65252], [-4.248805, 7.359148, 7.0], [6.373209, 7.359147, 8.32626], [7.43541, 5.519361, 9.65252], [2.124403, 0.0, 7.0], [0.0, 0.0, 8.32626], [-5.311007, 9.198935, 9.65252], [5.311008, 1.839787, 7.0], [3.186604, 1.839787, 8.32626], [4.248805, 1e-06, 9.65252], [8.497612, 3.679574, 7.0], [6.373209, 3.679574, 8.32626], [7.43541, 1.839787, 9.65252], [8.497612, 0.0, 7.0], [6.373209, -0.0, 8.32626], [1.062201, 9.198935, 9.65252], [-1.062201, 1.839787, 7.0], [9.559813, 1.839787, 8.32626], [10.622014, 1e-06, 9.65252], [7.173456, 5.830883, 15.482983], [7.663702, 7.812191, 14.237251], [5.702716, 7.246103, 12.99152], [8.15395, 2.434354, 15.482983], [8.644196, 4.415662, 14.237251], [6.683209, 3.849574, 12.99152], [2.761235, 10.076545, 15.482983], [9.62469, 1.019132, 14.237251], [7.663703, 0.453044, 12.99152], [3.741728, 6.680016, 15.482983], [4.231975, 8.661324, 14.237251], [2.270988, 8.095236, 12.99152], [4.722222, 3.283486, 15.482983], [5.212468, 5.264794, 14.237251], [3.251482, 4.698706, 12.99152], [-0.670493, 10.925677, 15.482983], [6.192962, 1.868265, 14.237251], [4.231975, 1.302177, 12.99152], [0.310001, 7.529148, 15.482983], [0.800247, 9.510456, 14.237251], [-1.16074, 8.944368, 12.99152], [1.290494, 4.132618, 15.482983], [1.780741, 6.113927, 14.237251], [-0.180246, 5.547839, 12.99152], [2.270988, 0.736089, 15.482983], [2.761234, 2.717397, 14.237251], [0.800248, 2.151309, 12.99152], [-3.121727, 8.37828, 15.482983], [-2.631481, 10.359589, 14.237251], [-4.592467, 9.793501, 12.99152], [-2.141234, 4.981751, 15.482983], [-1.650987, 6.963059, 14.237251], [9.134444, 6.396971, 12.99152], [11.585677, 1.585221, 15.482983], [-0.670494, 3.56653, 14.237251], [10.114937, 3.000441, 12.99152], [6.192962, 9.227413, 15.482983], [0.31, 0.17, 14.237251], [4.722222, 10.642633, 12.99152]]}, "relaxed": {"symbols": ["Se", "Pt", "Se", "Se", "Pt", "Se", "Se", "Pt", "Se", "Se", "Pt", "Se", "Se", "Pt", "Se", "Se", "Pt", "Se", "Se", "Pt", "Se", "Se", "Pt", "Se", "Se", "Pt", "Se", "Se", "Pt", "Se", "Se", "Pt", "Se", "Se", "Pt", "Se", "S", "Pt", "S", "S", "Pt", "S", "S", "Pt", "S", "S", "Pt", "S", "S", "Pt", "S", "S", "Pt", "S", "S", "Pt", "S", "S", "Pt", "S", "S", "Pt", "S", "S", "Pt", "S", "S", "Pt", "S", "S", "Pt", "S", "S", "Pt", "S"], "cell": [[12.746417, 0.0, 0.0], [-6.373208, 11.038721, 0.0], [0.0, 0.0, 22.512463]], "positions": [[-1.062209, 9.198804, 7.004067], [-3.186633, 9.197978, 8.336795], [-2.12385, 7.357637, 9.669835], [-1.062253, 5.520336, 7.002769], [-3.186744, 5.520834, 8.334447], [10.6259, 3.686721, 9.659434], [2.124501, 7.357918, 7.002956], [0.000239, 7.359345, 8.338242], [1.070327, 5.519276, 9.665848], [5.30941, 9.196756, 7.001405], [3.184844, 9.198457, 8.335848], [4.245552, 7.358117, 9.667971], [2.126521, 3.678995, 7.001397], [0.00123, 3.680826, 8.333452], [1.066156, 1.834865, 9.652987], [5.311247, 5.518281, 7.0], [3.187281, 5.518699, 8.334555], [4.253022, 3.677212, 9.668044], [-4.250588, 7.359114, 7.001649], [6.3718, 7.358107, 8.335395], [7.434449, 5.519973, 9.670077], [2.125089, -0.000892, 7.002102], [-0.000657, -0.00103, 8.330746], [-5.317889, 9.19292, 9.661016], [5.31289, 1.84066, 7.001428], [3.188848, 1.838491, 8.33432], [4.248756, -0.005386, 9.666727], [8.496589, 3.681818, 7.000537], [6.373713, 3.680016, 8.335979], [7.433829, 1.845287, 9.667601], [8.497353, 0.000731, 7.002631], [6.373413, -0.000333, 8.336185], [1.059986, 9.201528, 9.669948], [-1.062579, 1.840685, 7.001549], [9.558845, 1.841705, 8.333666], [10.616461, 0.005281, 9.655903], [7.172324, 5.832071, 15.509373], [7.665049, 7.812699, 14.268316], [5.710117, 7.246572, 13.025974], [8.154533, 2.434331, 15.509779], [8.64243, 4.415951, 14.267809], [6.681414, 3.848445, 13.022922], [2.760737, 10.072805, 15.512286], [9.62372, 1.016892, 14.271416], [7.662524, 0.446346, 13.026876], [3.7404, 6.677822, 15.50918], [4.233421, 8.658933, 14.269654], [2.271524, 8.093682, 13.025216], [4.724471, 3.283215, 15.50966], [5.212557, 5.264599, 14.265653], [3.247136, 4.704058, 13.026178], [-0.66871, 10.926175, 15.511995], [6.193843, 1.868677, 14.267326], [4.232708, 1.308736, 13.028308], [0.307138, 7.528033, 15.512165], [0.799774, 9.50955, 14.268771], [-1.159254, 8.944829, 13.024306], [1.289054, 4.133147, 15.512082], [1.77903, 6.113993, 14.268133], [-0.187153, 5.548872, 13.029097], [2.273875, 0.736869, 15.512463], [2.762811, 2.718932, 14.270606], [0.797662, 2.156165, 13.042279], [-3.119581, 8.381407, 15.511659], [-2.629203, 10.361307, 14.269162], [-4.584792, 9.798723, 13.033646], [-2.14396, 4.983638, 15.510526], [-1.652531, 6.963329, 14.268014], [-3.612035, 6.396725, 13.024402], [11.583887, 1.584455, 15.512143], [-0.67226, 3.567258, 14.272879], [10.109345, 2.993594, 13.036272], [6.193507, 9.227079, 15.511597], [0.310907, 0.170238, 14.273795], [4.727843, 10.636654, 13.039203]]}}, "notes_on_the_results": {"warnings": ["One barrier is too near zero for this method to settle the type of alignment."]}, "run_times": ["r²SCAN+rVV10 relaxation of a free sheet in VASP, on 9×9 k-points, 2 runs (3 atoms): 196 to 258 s each on 16 vCPUs (Intel Xeon).", "r²SCAN and HSE06 bands of a free sheet in VASP, on 12×12 k-points (3 atoms): 101 s on 16 vCPUs (AMD EPYC).", "r²SCAN bands of a free sheet with spin–orbit coupling in VASP, on 24×24 k-points (3 atoms): 111 s on 16 vCPUs (AMD EPYC).", "r²SCAN and HSE06 bands of a free sheet in VASP, on 18×18 k-points (3 atoms): 285 s on 16 vCPUs (AMD EPYC).", "r²SCAN bands of a free sheet with spin–orbit coupling in VASP, on 36×36 k-points (3 atoms): 313 s on 16 vCPUs (AMD EPYC).", "r²SCAN+rVV10 search for the stack's spacing in VASP, on 2×2 k-points (75 atoms): 521 s on 60 vCPUs (AMD EPYC).", "r²SCAN+rVV10 relaxation of the stack in VASP, on 2×2 k-points (75 atoms): 3,355 s on 60 vCPUs (AMD EPYC).", "r²SCAN+rVV10 energy and dipole of the stack in VASP, on 2×2 k-points (75 atoms): 572 s on 60 vCPUs (AMD EPYC).", "r²SCAN+rVV10 energy and dipole of the stack's lower sheet in VASP, on 2×2 k-points (36 atoms): 408 s on 60 vCPUs (AMD EPYC).", "r²SCAN+rVV10 energy and dipole of the stack's upper sheet in VASP, on 2×2 k-points (39 atoms): 442 s on 60 vCPUs (AMD EPYC)."]}